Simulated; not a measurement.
{"formula": "MoNi14Al", "space_group": "P4/mmm", "property": "Bader charges", "method": {"name": "r²SCAN, with Bader's analysis of the density", "program": "our DFT code", "known_error": "In our tests on over 100 crystals, our DFT code's and VASP's mean charges of an element differed by 0.01 e in the median, and by about 0.3 e at most, in perchlorates, where our DFT code's match a calculation with all the electrons."}, "notes": ["Sites are numbered by element in the order of the structure's list, and are given only where an element's atoms differ by 0.05 e or more.", "A Bader charge is not an oxidation state: in a salt it's usually smaller, and in an alloy it also counts how the atoms share the space.", "Our own script averages the atoms' charges, and gives any maximum of the density on a bond between two like atoms of a non-metal or metalloid to those atoms.", "Electrons between the atoms, as in an electride, count as an atom's unless the density has a maximum there.", "The remaining notes are on the crystal's structure and ground state.", "r²SCAN can give a metal moments that are too large, or that the real one lacks, and can choose the wrong order."], "structure": {"cell": {"a": 4.981, "c": 7.027}, "sites": [["Mo", "1a", 0, 0, 0], ["Ni", "1b", 0, 0, 0.5], ["Ni", "1d", 0.5, 0.5, 0.5], ["Ni", "2e", 0, 0.5, 0.5], ["Ni", "2f", 0, 0.5, 0], ["Ni", "8r", 0.2507, 0.2507, 0.2548], ["Al", "1c", 0.5, 0.5, 0]], "relaxed_in": "r²SCAN", "starting_structure": "a calculated one from the Alexandria database"}, "values": {"mean_charges_e": {"Mo": 0.75, "Ni": -0.2, "Al": 2.09}, "charges_of_unlike_sites_e": {"Ni1": 0.07, "Ni2": -0.03, "Ni3": -0.02, "Ni4": -0.47, "Ni5": -0.24}, "mean_basin_volumes_Å3": {"Mo": 12.6, "Ni": 11.2, "Al": 4.9}}, "ground_state": {"method": "r²SCAN", "program": "our DFT code", "energy_above_hull_meV_per_atom": 31, "magnetic_order": "ferromagnetic"}, "run_times": {"this_property": ["Our DFT code, r²SCAN single point with Bader charges (16 atoms, 1,176 k-points, spin-polarised): 88 s on 16 vCPUs (AMD EPYC)."]}}